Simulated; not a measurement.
{"formula": "C3H11AlOSi", "space_group": "C2/c", "property": "electric field gradients and quadrupole couplings", "method": {"name": "r²SCAN+rVV10", "program": "dft", "known_error": "In our tests on 74 crystals, 83 quadrupole couplings of various elements lay typically 10% from the measured ones, and within 25% four times in five, though small ones can be far off."}, "notes": ["The gradients are for atoms at rest. Vzz is the tensor's principal value of largest size. A coupling is the size of eQVzz/h, for the isotope's tabulated quadrupole moment Q (Stone, IAEA, INDC(NDS)-0833, 2021). A site's number counts its element's sites in the structure's order.", "Our tests had no ²H. Where water or a CH₃, NH₃ or NH₄ group turns, a measured coupling is an average, and can be far smaller.", "The remaining notes are on the crystal's structure and ground state.", "The gap in r²SCAN+rVV10 is typically 20 to 30% too narrow, by our tests."], "caution": "Some of these results are doubtful; see the notes after them.", "structure": {"cell": {"a": 19.071, "b": 7.558, "c": 9.619, "beta": 99.14}, "sites": [["Al", "8f", 0.0052, 0.1253, 0.1105], ["H", "8f", 0.0331, 0.3202, 0.0927], ["H", "8f", 0.0587, 0.1064, 0.291], ["H", "8f", 0.0707, 0.3642, 0.7894], ["H", "8f", 0.1038, 0.1744, 0.8856], ["H", "8f", 0.1127, 0.4463, 0.5078], ["H", "8f", 0.1621, 0.3438, 0.8519], ["H", "8f", 0.155, 0.2901, 0.4124], ["H", "8f", 0.1842, 0.1157, 0.2344], ["H", "8f", 0.2035, 0.3969, 0.5605], ["H", "8f", 0.207, 0.0682, 0.0674], ["H", "8f", 0.249, 0.0472, 0.7174], ["Si", "8f", 0.1288, 0.1655, 0.639], ["C", "8f", 0.1147, 0.2699, 0.8068], ["C", "8f", 0.1519, 0.3397, 0.5178], ["C", "8f", 0.1985, -0.0094, 0.6672], ["O", "8f", 0.0529, 0.0689, 0.5619]], "relaxed_in": "r²SCAN+rVV10", "starting_structure": "a measured one from the Crystallography Open Database"}, "values": {"sites": {"Al": {"Vzz_1e21_V_per_m2": -3.46, "asymmetry": 0.65, "Vzz_axis": "towards a neighbouring H", "isotope": "27Al", "quadrupole_coupling_size_MHz": 12.3, "highest_NQR_line_MHz": 3.44}, "H1": {"Vzz_1e21_V_per_m2": 1.02, "asymmetry": 0.01, "isotope": "2H", "quadrupole_coupling_size_MHz": 0.071, "highest_NQR_line_MHz": 0.053}, "H2": {"Vzz_1e21_V_per_m2": 0.72, "asymmetry": 0.73, "isotope": "2H", "quadrupole_coupling_size_MHz": 0.05, "highest_NQR_line_MHz": 0.046}, "H3": {"Vzz_1e21_V_per_m2": 2.83, "asymmetry": 0.03, "isotope": "2H", "quadrupole_coupling_size_MHz": 0.196, "highest_NQR_line_MHz": 0.148}, "H4": {"Vzz_1e21_V_per_m2": 2.91, "asymmetry": 0.04, "isotope": "2H", "quadrupole_coupling_size_MHz": 0.201, "highest_NQR_line_MHz": 0.153}, "H5": {"Vzz_1e21_V_per_m2": 2.8, "asymmetry": 0.03, "isotope": "2H", "quadrupole_coupling_size_MHz": 0.193, "highest_NQR_line_MHz": 0.146}, "H6": {"Vzz_1e21_V_per_m2": 2.86, "asymmetry": 0.03, "isotope": "2H", "quadrupole_coupling_size_MHz": 0.198, "highest_NQR_line_MHz": 0.15}, "H7": {"Vzz_1e21_V_per_m2": 2.9, "asymmetry": 0.03, "isotope": "2H", "quadrupole_coupling_size_MHz": 0.2, "highest_NQR_line_MHz": 0.151}, "H8": {"Vzz_1e21_V_per_m2": 2.88, "asymmetry": 0.03, "isotope": "2H", "quadrupole_coupling_size_MHz": 0.199, "highest_NQR_line_MHz": 0.151}, "H9": {"Vzz_1e21_V_per_m2": 2.87, "asymmetry": 0.02, "isotope": "2H", "quadrupole_coupling_size_MHz": 0.199, "highest_NQR_line_MHz": 0.15}, "H10": {"Vzz_1e21_V_per_m2": 2.86, "asymmetry": 0.03, "isotope": "2H", "quadrupole_coupling_size_MHz": 0.198, "highest_NQR_line_MHz": 0.15}, "H11": {"Vzz_1e21_V_per_m2": 2.85, "asymmetry": 0.03, "isotope": "2H", "quadrupole_coupling_size_MHz": 0.197, "highest_NQR_line_MHz": 0.149}, "Si": {"Vzz_1e21_V_per_m2": 5.76, "asymmetry": 0.09}, "C1": {"Vzz_1e21_V_per_m2": -1.13, "asymmetry": 0.08}, "C2": {"Vzz_1e21_V_per_m2": -1.16, "asymmetry": 0.28}, "C3": {"Vzz_1e21_V_per_m2": -1.26, "asymmetry": 0.07}, "O": {"Vzz_1e21_V_per_m2": -5.43, "asymmetry": 0.87, "isotope": "17O", "quadrupole_coupling_size_MHz": 3.36, "highest_NQR_line_MHz": 0.909}}}, "ground_state": {"method": "r²SCAN+rVV10", "program": "dft", "energy_above_hull_meV_per_atom": 81, "magnetic_order": "none"}, "notes_on_the_results": {"notes": ["By Löwdin's projections, Al's p orbital along the axis of Vzz holds 0.62 electrons, and the two across it 0.41 each on average. These counts move charge from anions to cations, so they compare only between sites with like neighbours, and to about 0.03 electron. In our tests such counts followed large changes of a gradient, but not always those of about 10%.", "Where the asymmetry is near 1, Vzz's sign and axis say little.", "The remaining notes are on the crystal's structure and ground state.", "Its volume ends 7% smaller than in the measured structure from which it began. The calculation leaves out thermal and zero-point expansion."]}, "run_times": {"this_property": ["r²SCAN+rVV10 single point with electric field gradients (68 atoms, 64 k-points): 16 s on 16 vCPUs (AMD EPYC).", "r²SCAN+rVV10 single point (68 atoms, 64 k-points): 29 s on 16 vCPUs (AMD EPYC).", "Together these used 12 vCPU-minutes."]}}